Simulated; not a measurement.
{"series": "Adatoms on Ta(110) under 3% of biaxial compression", "what_changes": "the adatom", "about": "These values are gathered from the members' own records, and the series may have further members that aren't given here. A pair of members is compared in the methods that have both. The methods disagree on it if two put it in opposite orders, each by more than any stated margin, and it's otherwise too close to tell if one is within that margin. Signs are counted likewise. A percentage is null where the mean size is within the margin. Agreement between methods doesn't show that they're right.", "quantities": [{"quantity": "barrier for hopping, in the easiest direction, in eV", "methods_and_checks": ["Plane-wave PAW in the DFT code. Sites and paths were searched on a learned potential that was corrected to each member's first method, and were converged in every semilocal one, while any hybrid's values are single points. A barrier for hopping is the highest saddle on the lowest route that was found from the adatom's lowest site to a copy of it, less that site's energy. On flat faces, mostly of metals, r²SCAN+rVV10's barriers have a median error of 26% against 87 measurements, which misses our mark of 20%. No strained, capped, alloyed or partly covered metal was among them."], "members": [{"member": "Al", "r²SCAN+rVV10": 0.276, "PBEsol": 0.297, "RPBE": 0.277}, {"member": "Ti", "note": "Its own record lists a doubt.", "r²SCAN+rVV10": 0.111, "PBEsol": 0.236, "RPBE": 0.176}, {"member": "Mn", "r²SCAN+rVV10": 0.225, "PBEsol": 0.337, "RPBE": 0.274}, {"member": "Co", "note": "Its own record lists a doubt.", "r²SCAN+rVV10": 0.454, "PBEsol": 0.517, "RPBE": 0.489}, {"member": "Ni", "r²SCAN+rVV10": 0.468, "PBEsol": 0.472, "RPBE": 0.443}, {"member": "Cu", "r²SCAN+rVV10": 0.305, "PBEsol": 0.314, "RPBE": 0.271}, {"member": "Mo", "r²SCAN+rVV10": 0.571, "PBEsol": 0.582, "RPBE": 0.559}, {"member": "Ru", "r²SCAN+rVV10": 0.634, "PBEsol": 0.616, "RPBE": 0.615}, {"member": "Ag", "r²SCAN+rVV10": 0.27, "PBEsol": 0.273, "RPBE": 0.221}, {"member": "W", "r²SCAN+rVV10": 0.728, "PBEsol": 0.731, "RPBE": 0.705}, {"member": "Ir", "r²SCAN+rVV10": 0.755, "PBEsol": 0.735, "RPBE": 0.722}, {"member": "Pt", "r²SCAN+rVV10": 0.654, "PBEsol": 0.651, "RPBE": 0.605}, {"member": "Au", "r²SCAN+rVV10": 0.421, "PBEsol": 0.407, "RPBE": 0.344}], "agreement": {"margin": 0.02, "all methods": {"on_each_member's_sign": {"agree": 13, "disagree": 0}, "on_each_pair's_order": {"agree": 70, "disagree": 3, "too_close_to_tell": 5}}, "PBEsol against r²SCAN+rVV10": {"on_each_member's_sign": {"agree": 13, "disagree": 0}, "on_each_pair's_order": {"agree": 70, "disagree": 3, "too_close_to_tell": 5}, "mean_difference": 0.0228, "mean_absolute_difference_as_percent_of_the_mean_size": 6.9, "mean_absolute_difference_in_changes_between_members_as_percent_of_their_mean_size": 20.1}, "RPBE against r²SCAN+rVV10": {"on_each_member's_sign": {"agree": 13, "disagree": 0}, "on_each_pair's_order": {"agree": 70, "disagree": 1, "too_close_to_tell": 7}, "mean_difference": -0.0132, "mean_absolute_difference_as_percent_of_the_mean_size": 8.0, "mean_absolute_difference_in_changes_between_members_as_percent_of_their_mean_size": 19.1}}}, {"quantity": "adsorption energy, in eV", "methods_and_checks": ["Plane-wave PAW in the DFT code. Sites and paths were searched on a learned potential that was corrected to each member's first method, and were converged in every semilocal one, while any hybrid's values are single points. An adsorption energy is from the clean slab and the free atom, and is negative where the atom binds. Against 26 measured adsorption energies of metal atoms, nearly all on metals, r²SCAN+rVV10's median error is 26% (0.53 eV; always guessing the measured median gives 15%), and it binds too strongly in 21. That misses our mark of 10%."], "members": [{"member": "Al", "r²SCAN+rVV10": -3.986, "PBEsol": -3.903, "RPBE": -3.328}, {"member": "Ti", "note": "Its own record lists a doubt.", "r²SCAN+rVV10": -4.653, "PBEsol": -5.313, "RPBE": -4.456}, {"member": "Mn", "r²SCAN+rVV10": -3.481, "PBEsol": -3.805, "RPBE": -3.042}, {"member": "Co", "note": "Its own record lists a doubt.", "r²SCAN+rVV10": -4.688, "PBEsol": -5.562, "RPBE": -4.394}, {"member": "Ni", "r²SCAN+rVV10": -4.989, "PBEsol": -5.581, "RPBE": -4.577}, {"member": "Cu", "r²SCAN+rVV10": -4.142, "PBEsol": -4.019, "RPBE": -3.306}, {"member": "Mo", "r²SCAN+rVV10": -4.819, "PBEsol": -5.76, "RPBE": -4.673}, {"member": "Ru", "r²SCAN+rVV10": -6.881, "PBEsol": -7.65, "RPBE": -6.383}, {"member": "Ag", "r²SCAN+rVV10": -3.513, "PBEsol": -3.386, "RPBE": -2.641}, {"member": "W", "r²SCAN+rVV10": -6.459, "PBEsol": -7.171, "RPBE": -6.059}, {"member": "Ir", "r²SCAN+rVV10": -8.411, "PBEsol": -8.892, "RPBE": -7.601}, {"member": "Pt", "r²SCAN+rVV10": -7.587, "PBEsol": -7.652, "RPBE": -6.539}, {"member": "Au", "r²SCAN+rVV10": -4.79, "PBEsol": -4.597, "RPBE": -3.707}], "agreement": {"margin": 0.02, "all methods": {"on_each_member's_sign": {"agree": 13, "disagree": 0}, "on_each_pair's_order": {"agree": 70, "disagree": 6, "too_close_to_tell": 2}}, "PBEsol against r²SCAN+rVV10": {"on_each_member's_sign": {"agree": 13, "disagree": 0}, "on_each_pair's_order": {"agree": 72, "disagree": 4, "too_close_to_tell": 2}, "mean_difference": -0.376, "mean_absolute_difference_as_percent_of_the_mean_size": 8.7, "mean_absolute_difference_in_changes_between_members_as_percent_of_their_mean_size": 27.7}, "RPBE against r²SCAN+rVV10": {"on_each_member's_sign": {"agree": 13, "disagree": 0}, "on_each_pair's_order": {"agree": 72, "disagree": 6}, "mean_difference": 0.592, "mean_absolute_difference_as_percent_of_the_mean_size": 11.2, "mean_absolute_difference_in_changes_between_members_as_percent_of_their_mean_size": 20.9}}}]}